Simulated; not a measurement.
{"formula": "Ti3InO", "space_group": "Pm-3m", "property": "electric field gradients and quadrupole couplings", "method": {"name": "r²SCAN", "program": "dft", "known_error": "In our tests on 74 crystals, none a known magnet or with a U, 83 quadrupole couplings lay typically 10% from the measured ones, but small ones can be far off, and in four salts with nearly degenerate d orbitals Fe's Mössbauer splittings were mostly 1.6 to 3 times too large."}, "notes": ["The gradients are for atoms at rest. Vzz is the tensor's principal value of largest size. A coupling is the size of eQVzz/h, for the isotope's tabulated quadrupole moment Q (Stone, IAEA, INDC(NDS)-0833, 2021).", "Spin–orbit coupling is left out, which can move the gradients at and beside In. In our tests it moved some heavy elements' by next to nothing, and Bi's in Bi₂Se₃ by over half.", "The gradients are those of the magnetic state, whose order, uneven filling of the orbitals or slight distortion can give a site a gradient or an asymmetry that the structure's symmetry forbids. Where it makes a site's atoms differ, the largest is given. An NQR line leaves out the hyperfine field of that order, which would split it.", "The remaining notes are on the crystal's structure and ground state.", "r²SCAN can give a metal moments that are too large, or that the real one lacks, and can choose the wrong order."], "caution": "The crystal's structure or ground state is in some doubt; see the notes after the results.", "structure": {"cell": {"a": 4.201}, "sites": [["Ti", "3c", 0, 0.5, 0.5], ["In", "1a", 0, 0, 0], ["O", "1b", 0.5, 0.5, 0.5]], "relaxed_in": "r²SCAN", "starting_structure": "a calculated one from the Open Quantum Materials Database"}, "values": {"sites": {"Ti": {"Vzz_1e21_V_per_m2": -2.23, "asymmetry": 0.0, "Vzz_axis": "along ⟨100⟩ (towards a neighbouring O)", "isotope": "49Ti", "quadrupole_coupling_size_MHz": 13.3, "highest_NQR_line_MHz": 2.86}, "In": {"Vzz_1e21_V_per_m2": 0.0}, "O": {"Vzz_1e21_V_per_m2": 0.0}}}, "ground_state": {"method": "r²SCAN", "program": "dft", "energy_above_hull_meV_per_atom": 52, "magnetic_order": "ferromagnetic", "kind_of_order_is_decided_in_this_method": false}, "notes_on_the_results": {"notes": ["Among the atoms of Ti, Vzz lies along 3 different directions.", "The remaining notes are on the crystal's structure and ground state.", "Another structure of this formula, one from OQMD in space group Cmcm, lies 26 meV per atom below the crystal.", "The magnetic order is undecided, since the lowest states are too close to rank with confidence."]}, "run_times": {"this_property": ["r²SCAN single point with electric field gradients, 2 runs (5 atoms, spin-polarised): 26 s (2,916 k-points) and 40 s (5,324 k-points) on 4 vCPUs (AMD EPYC)."]}}